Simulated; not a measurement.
{"formula": "ScZrMoO6", "space_group": "P4_2nm", "property": "band gap", "method": {"name": "HSE06, without phonons or spin–orbit coupling", "program": "dft", "known_error": "In our one test on a magnet of a 4d or 5d metal HSE06's gap was about 2 eV wider than the measured one, and in 44 magnetic insulators of 3d metals it missed by 0.7 eV on average."}, "notes": ["Those differ slightly, which adds to the error of any difference between the runs, and can by itself fail a check.", "Whether the gap is direct is judged in the zone of the magnetic cell, which is twice as large as the crystal's primitive cell and folds its bands.", "An atomic sphere holds only a third to three quarters of a 4d or 5d ion's spin.", "The remaining notes are on the crystal's structure and ground state.", "The gap in r²SCAN+U may be too narrow, but a U on Mo or W can also open a gap in a crystal that is really a metal.", "r²SCAN+U can choose the wrong magnetic order, or give one to a crystal that really has none.", "A U can give moments to a compound with one d electron that really has none, as it does the metal SrVO₃, and VO₂, whose ions really pair."], "caution": "Some of these results are doubtful; see the notes after them.", "values": {"band_gap_eV": 2.07, "gap_type": "direct", "least_direct_gap_eV": 2.07, "sizes_of_the_largest_moments_within_atomic_spheres_μB": {"Mo": 0.53}}, "structure": {"cell": {"a": 4.751, "c": 9.599}, "sites": [["Sc", "2a", 0, 0, 0], ["Zr", "2a", 0, 0, 0.3408], ["Mo", "2a", 0, 0, 0.6703], ["O", "4c", 0.1926, 0.1926, 0.8297], ["O", "4c", 0.1921, 0.1921, 0.509], ["O", "4c", 0.2143, 0.2143, 0.1713]], "relaxed_in": "r²SCAN+U (U = 2.7 eV on Mo)", "starting_structure": "a calculated one from the Alexandria database"}, "ground_state": {"method": "r²SCAN+U", "program": "dft", "energy_above_hull_meV_per_atom": 57, "band_gap_eV": 1.7, "magnetic_order": "antiferromagnetic"}, "notes_on_the_results": {"notes": ["HSE06 can hold up moments and open a false gap in a compound of a 4d or 5d metal that is really a metal, as many ruthenates and molybdates are."]}, "run_times": {"this_property": ["HSE06 single point with band energies (36 atoms, 45 k-points, bands at 10 k-points, spin-polarised): 3.4 min on 32 vCPUs (AMD EPYC).", "PBEsol+U single point, 2 runs (36 atoms, 12 k-points, spin-polarised): 19 to 43 s each on 4 vCPUs (AMD EPYC).", "PBEsol+U search for the lowest filling of the orbitals (36 atoms, 12 k-points, spin-polarised, light settings): 2.3 min on 4 vCPUs (AMD EPYC).", "HSE06 single point with band energies (36 atoms, 45 k-points, bands at 10 k-points, spin-polarised): 21 min on 32 vCPUs (AMD EPYC).", "Together these used 13 vCPU-hours."]}}